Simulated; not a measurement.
{"material": "a (001) superlattice of perovskite BaTiO₃ and BaZrO₃, with 2 and 2 planes of cations in turn, stress-free", "wanted": "its permittivity, soft modes and gap, as a capacitor's dielectric", "series": ["a (001) superlattice of perovskite BaTiO₃ and BaZrO₃, stress-free: the number of planes of each changes", "a (001) superlattice of perovskite BaTiO₃ and another oxide, with 2 and 2 planes of cations in turn, stress-free: that oxide changes", "a (hkl) superlattice of perovskite BaTiO₃ and BaZrO₃, with 2 and 2 planes of cations in turn, stress-free: the layers' plane changes"], "method": "Plane-wave PAW DFT in VASP 6.6.1 (a patched build, r10), at 0 K and without spin, in a neutral periodic cell, Ba₈Ti₄Zr₄O₂₄. It has a cutoff of 600 eV, mostly the GW potentials, a correction for Pulay stress, and 8 k-points, moved a quarter of a step off Γ. The learned potential PET-MAD searched for distortions from 34 shaken starts, and PBEsol relaxed its lowest 3 minima and went on from the lowest. Each functional relaxed the atoms and the lattice itself, and went on downhill wherever a vibration at Γ was unstable, alone or with a strain, whose stiffness was taken from the learned potential. So only distortions with this cell's period were tried. Force constants are by central differences: along all 117 directions in PBEsol, and along the soft and polar ones (23 in r²SCAN+rVV10 and 21 in the LDA) in the others, with PBEsol's between the rest. Optical permittivities and Born charges are by perturbation theory, which VASP doesn't have for meta-GGAs. So each permittivity that is labelled r²SCAN+rVV10 has that functional's structure and forces, but PBEsol's optical part and Born charges on that structure. For fields of 1 MV/cm, the atoms are relaxed at fixed strain under the field's forces on their zero-field Born charges, with the symmetry that the field leaves. Gaps are on a finer mesh through Γ. A hybrid's is for the r²SCAN+rVV10 structure, as PBEsol's gap there plus the hybrid's change from it on a coarse mesh. The dielectric-dependent hybrid is PBE0 with its share of exact exchange set to 1 over PBEsol's mean optical permittivity there.", "definitions": "Permittivities are relative and at fixed strain, for one domain with classical ions at 0 K, and have no part from moving walls, hopping defects or carriers. a, b and c are the conventional axes of the ideal perovskite structure, as this cell deforms them. Where it shears them, values along a, b and c are along the three perpendicular directions that lie nearest to them. A mean is a third of the trace. A numerical range is for every force constant being 0.1 eV/Å² stiffer or softer, and a permittivity is given as over a value where a direction that carries a dipole is too flat to resolve. The permittivity between two fields is the change in electric displacement over the change in field, each applied to the relaxed cell. An axis's soft mode is the lowest transverse vibration that gives at least a tenth of the ions' permittivity along it, or else the one that gives most. Where several give about a tenth, a slight change in the forces can change which that is. A negative frequency is an imaginary one. A polar distortion is one that allows a polarisation which the ions on their ideal sites wouldn't, and may be only a dopant's off-centring. Shifts are from the nearest ideal sites, less the anions' mean shift. Their polarisation has no part from the electrons, and includes that of the atoms that move around a dopant or vacancy, which isn't ferroelectricity. Space groups hold within 0.012 Å, and coordinations are Hoppe's effective ones. A cell's framework is the bonds of the cations on Ti's sites, up to 1.3 times each one's mean length. The cell counts as its phase while it keeps most of the ideal framework's bonds, gains few others, and keeps roughly its shape, so it may be tilted, distorted, or rebuilt around a dopant.", "known_errors": ["Against measurements, where the first method is judged by marks that were set beforehand. In these checks alone, a cell with any polar distortion counts as having a 1/ε of 0, since none of the measured crystals is ferroelectric.", "1/ε of titanates and KTaO₃ at room temperature, in r²SCAN+rVV10, PBEsol and the LDA: 5 values are off by a mean 46%, 61% and 32%, or with signs −43%, −61% and −12% (mark 20%). That misses. Scored again afterwards, with each polar cell's own permittivity: 5 values are off by a mean 36%, 42% and 32%, or with signs −33%, −41% and −12%.", "1/ε of rutile, titanates and BaZrO₃ under 50 K, in r²SCAN+rVV10, PBEsol and the LDA: 6 values are off by a mean 32%, 49% and 31%, or with signs −27%, −49% and −2.7% (mark 20%). That misses.", "1/ε between undoped oxides or their axes, in r²SCAN+rVV10, PBEsol and the LDA: 20 changes are off by 23%, 24% and 26% of their mean size (mark 50%); the sign is right in 20, 20 and 20 of 20 (mark 80%). That passes. Scored again afterwards, with each polar cell's own permittivity: 20 changes are off by 24%, 26% and 26% of their mean size; the sign is right in 20, 19 and 20 of 20.", "Whether a crystal, alloy or strained film is ferroelectric when cold, in r²SCAN+rVV10, PBEsol and the LDA: it's right in 17, 15 and 17 of 19 (mark 80%). That passes.", "SrTiO₃'s permittivity between ±1 MV/cm at room temperature, from a fit that is probably extrapolated, and which of two directions in rutile a field lowers more, in r²SCAN+rVV10, PBEsol and the LDA: 1 value is off by 39%, 54% and 17%, or with signs 39%, 54% and 17% (mark 30%); the sign is right in 1, 1 and 1 of 1 (mark 100%). That misses.", "Undoped oxides' soft modes at room temperature, in r²SCAN+rVV10, PBEsol and the LDA: 11 values are off by a mean 17%, 27% and 15%, or with signs −14%, −27% and −9% (mark 15%). That misses.", "Undoped oxides' lattice constants at room temperature, in r²SCAN+rVV10, PBEsol and the LDA: 12 values are off by a mean 0.2%, 0.3% and 1.2%, or with signs −0.2%, −0.3% and −1.2% (mark 0.5%). That passes.", "Undoped oxides' optical permittivity, which for the first method is PBEsol's on its structure, in r²SCAN+rVV10, PBEsol and the LDA: 7 values are off by a mean 15%, 16% and 15%, or with signs 15%, 16% and 15% (mark 10%). That misses.", "Undoped oxides' gaps, mostly optical ones, in HSE06, the dielectric-dependent hybrid, r²SCAN+rVV10, PBEsol and the LDA: 18 values are off by a mean 8%, 6%, 29%, 42% and 40%, or with signs −2.6%, 3.0%, −29%, −42% and −40% (mark 10%); 11 changes are off by 38%, 20%, 38%, 48% and 43% of their mean size (mark 50%); the sign is right in 10, 11, 10, 9 and 10 of 11 (mark 80%). That passes.", "No superlattice has a check against measurements.", "A ferroelectric cell's permittivity is that of one frozen domain. So a dopant or strain that makes it more polar can lower it here, and yet raise it at room temperature, by bringing the Curie point nearer. No such permittivity has a check against measurements.", "A finer k-mesh moved a soft mode's force constant by up to 0.1 eV/Å² in rutile, anatase and SrTiO₃, which is about 3% of a permittivity of 100, and 30% of one of 1,000. Equivalent axes can differ by as much. Four cases were repeated whole on finer meshes, which moved their gaps by under 1%.", "In the first 63 repeats in Quantum ESPRESSO, with other potentials, PBEsol's 1/ε differed by a median 3%. Soft crystals differed more: KTaO₃'s permittivity was about 330 here and 2,500 there, and BaO's 109 and 75.", "The learned potential slightly favours polar forms. Of the first 135 cells that were searched again from another seed, two ended lower, by 1 and 4 meV per formula unit. "], "doubts": ["Some of these results are doubtful; see the notes after them."], "static_permittivity_normal_to_the_layers": {"r²SCAN+rVV10": 55.1, "PBEsol": 60.8, "LDA": 55.9}, "static_permittivity_along_a_b_c": {"r²SCAN+rVV10": [30.9, 30.9, 55.1], "PBEsol": [34.1, 34.1, 60.8], "LDA": [32.6, 32.6, 55.9]}, "mean_static_permittivity": {"r²SCAN+rVV10": 39.0, "PBEsol": 43.0, "LDA": 40.3}, "principal_static_permittivities": {"r²SCAN+rVV10": [28.1, 33.6, 55.1], "PBEsol": [31.0, 37.3, 60.8], "LDA": [29.3, 35.8, 55.9]}, "optical_permittivity_along_a_b_c": {"PBEsol on the r²SCAN+rVV10 structure": [5.1, 5.1, 5.37], "PBEsol": [5.13, 5.13, 5.41], "LDA": [5.2, 5.2, 5.47]}, "normal to the layers": {"static_permittivity's_numerical_range": {"r²SCAN+rVV10": [53.6, 56.8], "PBEsol": [58.9, 62.9], "LDA": [54.4, 57.5]}, "permittivity_between_fields_of_±1_MV_per_cm": {"r²SCAN+rVV10": 54.7, "PBEsol": 60.2, "LDA": 55.2}, "polarisation_gained_in_each_field_uC_per_cm2": {"r²SCAN+rVV10": [4.76, 4.76], "PBEsol": [5.25, 5.25], "LDA": [4.8, 4.8]}, "energy_stored_in_each_field_J_per_cm3": {"r²SCAN+rVV10": [2.39, 2.39], "PBEsol": [2.59, 2.59], "LDA": [2.37, 2.37]}}, "soft_mode_along_a_b_c_per_cm": {"r²SCAN+rVV10": [129, 129, 138], "PBEsol": [124, 124, 136], "LDA": [134, 134, 148]}, "its_share_of_the_ions'_permittivity": {"r²SCAN+rVV10": [0.12, 0.12, 0.26], "PBEsol": [0.15, 0.15, 0.31], "LDA": [0.12, 0.12, 0.28]}, "the_cell's_lowest_and_highest_optical_vibration_per_cm": {"PBEsol": [65, 804]}, "gap_eV": {"r²SCAN+rVV10": 3.19, "PBEsol": 2.74, "LDA": 2.69, "HSE06": 4.3, "dielectric-dependent hybrid": 4.51}, "dielectric-dependent_hybrid's_share_of_exact_exchange": 0.193, "space_group": {"r²SCAN+rVV10": "Pnc2, with a polar distortion", "PBEsol": "Pnc2, with a polar distortion", "LDA": "Pnc2, with a polar distortion"}, "a_b_c_A": {"r²SCAN+rVV10": [4.152, 4.152, 4.048], "PBEsol": [4.129, 4.129, 4.043], "LDA": [4.082, 4.082, 4.021]}, "angles_deg": {"r²SCAN+rVV10": [90.0, 90.0, 89.7], "PBEsol": [90.0, 90.0, 89.7], "LDA": [90.0, 90.0, 89.8]}, "volume_per_formula_unit_A3": {"r²SCAN+rVV10": 69.76, "PBEsol": 68.92, "LDA": 67.0}, "mean_polar_shift_of_Ti_along_a_b_c_A": {"r²SCAN+rVV10": [-0.173, -0.173, 0.0], "PBEsol": [-0.168, -0.168, 0.0], "LDA": [-0.15, -0.15, 0.0]}, "polarisation_of_the_ions'_shifts_by_formal_charges_uC_per_cm2": {"r²SCAN+rVV10": 17.8, "PBEsol": 17.9, "LDA": 16.2}, "mean_angle_at_the_anions_that_join_octahedra_deg": {"r²SCAN+rVV10": 173.2, "PBEsol": 170.5, "LDA": 170.0}, "saddles_that_it_left": {"PBEsol": ["Amm2, with a vibration of 66i per cm, for a gain of 2.79 meV per formula unit"]}, "what_explains_them_in_r²SCAN+rVV10": {"by_element": {"Ba": {"mean_bond_A": 2.903, "shortest_bond_A": 2.763, "coordination": 11.8, "largest_shift_A": 0.18, "mean_PBEsol_born_charge_along_a_b_c_e": [2.8, 2.8, 2.72]}, "Ti": {"mean_bond_A": 1.908, "shortest_bond_A": 1.84, "coordination": 4.4, "largest_shift_A": 0.26, "mean_PBEsol_born_charge_along_a_b_c_e": [5.1, 5.1, 6.02]}, "Zr": {"mean_bond_A": 2.088, "shortest_bond_A": 2.07, "coordination": 6.0, "largest_shift_A": 0.09, "mean_PBEsol_born_charge_along_a_b_c_e": [6.2, 6.2, 6.54]}, "O": {"largest_shift_A": 0.18, "mean_PBEsol_born_charge_along_a_b_c_e": [-2.81, -2.81, -3.0]}}, "framework's_bonds": {"ideal": 48, "lost": 0, "new": 0}, "valence_edge": {"over_the_mean_potential_at_the_oxygen_cores_eV": 121.92, "elements'_shares": {"O": 0.99}}, "conduction_edge": {"over_the_mean_potential_at_the_oxygen_cores_eV": 125.1, "elements'_shares": {"Ti": 0.75, "Zr": 0.15, "O": 0.08}}}, "changes": {"from": "perovskite BaTiO₃, stress-free", "1000 over the mean static permittivity": {"r²SCAN+rVV10": 5.2, "PBEsol": 5.3, "LDA": 13.6, "methods_agree_on_the_sign": "yes"}, "the gap, in eV": {"r²SCAN+rVV10": 0.44, "PBEsol": 0.42, "LDA": 0.56, "HSE06": 0.43, "dielectric-dependent hybrid": 0.63, "methods_agree_on_the_sign": "yes"}}, "r²SCAN+rVV10_structure": {"cell_A": [[4.163, 4.163, 0.0], [4.14, -4.14, 0.0], [0.0, 0.0, -16.191]], "fractional_positions": {"Ba": "0.9842 0.0000 0.7500; 0.9913 0.9998 0.5093; 0.0006 0.0000 0.2500; 0.9913 0.0002 0.9907; 0.4842 0.5000 0.7500; 0.4913 0.5002 0.5093; 0.5006 0.5000 0.2500; 0.4913 0.4998 0.9907", "Ti": "0.9668 0.5001 0.8700; 0.9668 0.4999 0.6300; 0.4668 0.9999 0.8700; 0.4668 0.0001 0.6300", "Zr": "0.0001 0.4999 0.3800; 0.0001 0.5001 0.1200; 0.5001 0.0001 0.3800; 0.5001 0.9999 0.1200", "O": "0.0149 0.5000 0.7500; 0.0114 0.4997 0.5111; 0.0028 0.5000 0.2500; 0.0114 0.5003 0.9889; 0.2636 0.2387 0.8704; 0.5149 0.0000 0.7500; 0.2627 0.2380 0.6296; 0.5114 0.0003 0.5111; 0.2582 0.2566 0.3794; 0.5028 0.0000 0.2500; 0.2446 0.2429 0.1204; 0.5114 0.9997 0.9889; 0.2627 0.7620 0.8704; 0.2636 0.7613 0.6296; 0.2446 0.7571 0.3796; 0.2582 0.7434 0.1206; 0.7636 0.2613 0.8704; 0.7627 0.7380 0.8704; 0.7627 0.2620 0.6296; 0.7636 0.7387 0.6296; 0.7582 0.2434 0.3794; 0.7446 0.7429 0.3796; 0.7446 0.2571 0.1204; 0.7582 0.7566 0.1206"}}, "notes_on_the_results": {"doubts": ["In r²SCAN+rVV10, PBEsol and the LDA the cell is polar, so its permittivity may be a frozen ferroelectric's, and far from that at room temperature."]}, "run_times": ["a search with the learned potential PET-MAD, 3 runs (20 to 40 atoms): 70 to 123 s each on 16 vCPUs (AMD EPYC, Intel Xeon).", "PBEsol relaxation in VASP, 5 runs (40 atoms): 233 to 1,005 s each on 32 vCPUs (AMD EPYC, Intel Xeon).", "PBEsol forces on displaced atoms in VASP, 7 runs (40 atoms): 1,047 to 2,411 s each on 32 vCPUs (AMD EPYC, Intel Xeon).", "r²SCAN+rVV10 relaxation in VASP, 3 runs (40 atoms): 737 to 2,183 s each on 32 vCPUs (AMD EPYC).", "PBEsol permittivity and Born charges by perturbation theory in VASP, 2 runs (40 atoms): 2,763 to 2,775 s each on 32 vCPUs (AMD EPYC).", "r²SCAN+rVV10 forces on displaced atoms in VASP, 5 runs (40 atoms): 1,063 to 1,806 s each on 32 vCPUs (AMD EPYC).", "r²SCAN+rVV10 relaxation under constant forces in VASP, 2 runs (40 atoms): 1,699 to 2,222 s each on 32 vCPUs (AMD EPYC).", "r²SCAN+rVV10 levels on a fine mesh in VASP (40 atoms): 726 s on 32 vCPUs (AMD EPYC).", "PBEsol relaxation under constant forces in VASP (40 atoms): 308 s on 32 vCPUs (Intel Xeon).", "PBEsol levels on a fine mesh in VASP, 2 runs (40 atoms): 288 to 477 s each on 32 vCPUs (AMD EPYC).", "LDA relaxation in VASP (40 atoms): 424 s on 32 vCPUs (AMD EPYC).", "LDA forces on displaced atoms in VASP, 2 runs (40 atoms): 1,161 to 1,182 s each on 32 vCPUs (AMD EPYC).", "LDA permittivity and Born charges by perturbation theory in VASP (40 atoms): 3,540 s on 32 vCPUs (AMD EPYC).", "LDA relaxation under constant forces in VASP (40 atoms): 222 s on 32 vCPUs (Intel Xeon).", "LDA levels on a fine mesh in VASP (40 atoms): 354 s on 32 vCPUs (AMD EPYC).", "HSE06 single point in VASP, 3 runs (20 to 40 atoms): 317 to 3,237 s each on 32 vCPUs (AMD EPYC).", "dielectric-dependent hybrid single point in VASP (40 atoms): 1,647 s on 32 vCPUs (AMD EPYC).", "PBEsol relaxation in VASP, 8 runs (20 atoms): 161 to 1,376 s each on 16 vCPUs (AMD EPYC, Intel Xeon).", "PBEsol forces on displaced atoms in VASP, 3 runs (20 atoms): 767 to 1,087 s each on 16 vCPUs (AMD EPYC).", "r²SCAN+rVV10 relaxation in VASP, 3 runs (20 atoms): 628 to 1,271 s each on 16 vCPUs (AMD EPYC, Intel Xeon).", "PBEsol permittivity and Born charges by perturbation theory in VASP, 2 runs (20 atoms): 784 to 1,120 s each on 16 vCPUs (AMD EPYC, Intel Xeon).", "r²SCAN+rVV10 forces on displaced atoms in VASP, 4 runs (20 atoms): 716 to 1,099 s each on 16 vCPUs (AMD EPYC).", "LDA relaxation in VASP, 2 runs (20 atoms): 174 to 296 s each on 16 vCPUs (AMD EPYC, Intel Xeon).", "LDA forces on displaced atoms in VASP, 2 runs (20 atoms): 508 to 547 s each on 16 vCPUs (AMD EPYC).", "PBEsol levels on a fine mesh in VASP, 2 runs (20 atoms): 147 to 291 s each on 16 vCPUs (AMD EPYC, Intel Xeon)."]}